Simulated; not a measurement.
{"formula": "Na2NiRh2S6", "space_group": "C2/m", "property": "refractive index and optical absorption", "method": {"name": "r²SCAN by independent particles, moved to HSE06's gap, without excitons, local fields, phonons or spin–orbit coupling", "program": "dft", "known_error": "In our tests on 54 crystals with direct gaps over 1.2 eV, it missed the refractive index measured below the gap by 3% on average, while Abbe numbers were about a quarter too high, and absorption near the edge was often only half the measured."}, "notes": ["The onsets share the error of HSE06's gap. In our tests on eight compounds of Cr, Fe, Co or Ni without moments, HSE06's gap was always wider than the measured one, by 0.5 to 2.3 eV, about as much as it lay above plain r²SCAN's.", "Coordinates of k are in the reciprocal axes of the conventional cell."], "values": {"refractive_index_at_long_wavelengths": 3.29, "electronic_permittivity": 10.8, "refractive_index_at_589_nm": 3.62, "refractive_index_at_589_nm_by_polarisation": {"nearly perpendicular to the ab plane": 2.21, "along b": 3.76, "at 4° from a": 4.52}, "birefringence_at_long_wavelengths": 0.861, "birefringence_at_589_nm": 2.31, "abbe_number": null, "onset_of_direct_absorption_at_1_per_μm_eV": 1.56, "onset_above_band_gap_eV": 0.17, "onset_of_direct_absorption_at_10_per_μm_eV": 1.63, "direct_absorption_at_589_nm_per_μm": 40, "efficiency_of_an_ideal_solar_cell_0.5_μm_thick_by_direct_absorption_percent": 26.9}, "structure": {"cell": {"a": 6.077, "b": 10.516, "c": 6.757, "beta": 107.69}, "sites": [["Na", "4g", 0, 0.1676, 0], ["Ni", "2c", 0, 0, 0.5], ["Rh", "4h", 0, 0.3324, 0.5], ["S", "4i", 0.259, 0, 0.3144], ["S", "8j", 0.2242, 0.1617, 0.6847]], "relaxed_in": "r²SCAN", "starting_structure": "a calculated one from the Alexandria database"}, "ground_state": {"method": "r²SCAN", "program": "dft", "energy_above_hull_meV_per_atom": 28, "magnetic_order": "none"}, "notes_on_the_results": {"notes": ["Every transition is moved up by 0.70 eV, which makes the least direct gap 1.56 eV, as in HSE06. The band gap in HSE06 is 1.39 eV, and without phonons nothing is absorbed between the two.", "The transition across r²SCAN's least direct gap, at a point near k = (0.23, 0.73, 0.24), is weak: its Kane energy 2|p|²/m is 0.15 eV, as a mean over polarisations. The first transition at that point whose mean Kane energy is 1 eV or more lies 0.79 eV higher. But absorption is strong just above that gap, so the transition across the least direct gap doesn't describe the edge.", "The polarisations' onsets lie close together: their spread, from where one reaches 1 per μm to where all do, is 0.04 eV.", "Up to 9 eV, the mean ε₂, smoothed by 0.1 eV, has peaks of 13 at 2.0 eV, 15 at 3.8 eV, 5.8 at 6.8 eV and 4.3 at 8.1 eV.", "Light of 589 nm lies above the direct gap, so the index there is the real part of a complex one, which we haven't tested and which can change fast with the wavelength. The mean index doesn't rise from 656 nm to 486, where it is 4.43 and 3.01, so it has no Abbe number.", "Sunlight (AM1.5G) offers 33.4 mA/cm² above the band gap of 1.39 eV, of which a film 500 nm thick on a mirror, with no reflection at its front, absorbs 26.9 by direct transitions. With only the radiative loss of a perfect absorber with that gap, a film's efficiency would be 26.9%.", "The remaining notes are on the crystal's structure and ground state.", "At its size, the gap in r²SCAN is typically 20 to 40% too narrow, by our tests, and can be under half the real one."]}, "run_times": {"this_property": ["HSE06 single point with band energies (11 atoms, 84 k-points, bands at 12 k-points): 39 s on 16 vCPUs (Intel Xeon).", "r²SCAN single point with independent-particle optics (11 atoms, 180 k-points, 109 bands, k·p interpolation between the k-points): 2.8 min on 4 vCPUs (Intel Xeon).", "r²SCAN single point with independent-particle optics (11 atoms, 180 k-points, 1 k-point for the optics, 31 empty bands): 58 s on 4 vCPUs (Intel Xeon).", "Together these used 25 vCPU-minutes."]}}